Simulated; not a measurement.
{"formula": "Sc4Ir5Ga", "space_group": "P4/mmm", "property": "orbital make-up of the electronic states", "method": {"name": "r²SCAN, with Löwdin's projections of the states", "program": "our DFT code", "known_error": "In our tests on 61 crystals, our DFT code and VASP agreed within 0.05 eV on a centre and 1 point on a share nine times in ten, but another choice of orbitals often changes a share by 10 to 60% of itself, and typically moves a centre by 0.1 eV, or by 0.3 for an early metal's d and 0.7 for a metal's p."}, "notes": ["Our DFT code projects the states on free atoms' orbitals, made orthogonal by Löwdin's method, and our own script averages over energy, so counts and shares are approximate.", "A shell's centre is the mean energy of the middle 80% of its filled states, over all its element's atoms, and its marks are the means around their 10% and 90% points. Its count includes its share of the bonds, so a formally empty shell has one too.", "Energies are from the Fermi level, and states are counted down to −12 eV, or −17 for Sc 3d, Ga 4s and Ga 4p. A shell may have gaps between its marks, so its centre is a mean and needn't be a level. Weight in a distant band can pull a mark far out, and the centre too.", "Densities of states are of both spins, and are converged to about 5%, except beside narrow peaks and in dips. Those at the Fermi level are averaged over about 0.1 eV, so beside a steep edge they take in its tail.", "The rest of the states lies in shells that aren't named, such as most elements' outer s, or in no orbital, as between the atoms. Most metals' empty p shells aren't projected on, so their neighbours' counts and shares take in part of that weight.", "The d shell of Sc is wide enough to take in part of the neighbours' states, so its weight in the filled states and at the Fermi level can be too high.", "These states are calculated without spin–orbit coupling, which would split Ir 5d."], "structure": {"cell": {"a": 3.189, "c": 15.727}, "sites": [["Sc", "2g", 0, 0, 0.1025], ["Sc", "2g", 0, 0, 0.3074], ["Ir", "1c", 0.5, 0.5, 0], ["Ir", "2h", 0.5, 0.5, 0.2047], ["Ir", "2h", 0.5, 0.5, 0.4093], ["Ga", "1b", 0, 0, 0.5]], "relaxed_in": "r²SCAN", "starting_structure": "a calculated one from the Alexandria database"}, "values": {"filled_shells": {"Sc 3d": {"electrons_per_atom": 1.9, "centre_eV": -3.16, "lower_mark_eV": -5.1, "upper_mark_eV": -1.1}, "Ir 5d": {"electrons_per_atom": 8.1, "centre_eV": -3.27, "lower_mark_eV": -4.9, "upper_mark_eV": -1.8}, "Ga 4s": {"electrons_per_atom": 1.1, "centre_eV": -8.25, "lower_mark_eV": -10.5, "upper_mark_eV": -3.9}, "Ga 4p": {"electrons_per_atom": 2.3, "centre_eV": -4.86, "lower_mark_eV": -8.4, "upper_mark_eV": -1.6}}, "states_at_the_fermi_level_per_eV_per_atom": 0.2, "mean_states_per_eV_per_atom_in_ranges_from_the_fermi_level": {"−1.5 to 0 eV": 0.28, "−0.3 to 0 eV": 0.12, "0 to 0.3 eV": 0.29, "0 to 1.5 eV": 0.6}, "shares_at_the_fermi_level_percent": {"Ir 5d": 70, "Sc 3d": 9, "Ga 4p": 5, "Ga 4s": 1, "the rest": 15}, "states_at_the_fermi_level_per_eV_per_atom_of_its_element": {"Sc 3d": 0.047, "Ir 5d": 0.28, "Ga 4s": 0.028, "Ga 4p": 0.1}}, "ground_state": {"method": "r²SCAN", "program": "our DFT code", "energy_above_hull_meV_per_atom": 28, "magnetic_order": "none"}, "notes_on_the_results": {"notes": ["Within 1.5 eV of the Fermi level the density of states, per eV and atom and averaged over about 0.1 eV, is highest (0.87) at the upper end of that range. Within 1.5 eV of the Fermi level it is lowest (0.10) at −0.15 eV."]}, "run_times": {"this_property": ["Our DFT code, r²SCAN single point with density of states (10 atoms, 363 k-points, 2,205-point k-mesh for the density of states): 17 s on 16 vCPUs (AMD EPYC)."]}}